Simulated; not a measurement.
{"formula": "V5Mo5Cr2", "space_group": "C2/m", "property": "plasma frequency and Fermi velocity", "method": {"name": "r²SCAN", "program": "The DFT code and BoltzTraP2 26.3.1", "known_error": "In our tests on 28 metals, its plasma frequencies missed the measured ones by 13% in the median and were mostly too high, most of all in the magnets Fe and FeSn, at 1.7 and 2.6 times the measured."}, "notes": ["BoltzTraP2 interpolated the bands from 10016 irreducible k-points. The sums over the Fermi surface are at 300 K, without spin–orbit coupling. The plasma frequency is Drude's, unscreened. All electrons are taken to have one mean free path λ, which isn't calculated. Correlations that make electrons heavier are left out.", "These are the figures of the magnetic order that is given, and can change much with that order.", "The remaining notes are on the crystal's structure and ground state.", "r²SCAN puts the magnetic metals Cr, Fe and Co too low in energy beside many of their compounds, so one that has been made can seem unstable, most of all where that element is among its competing phases.", "r²SCAN can give a metal moments that are too large, or that the real one lacks, and can choose the wrong order."], "structure": {"cell": {"a": 9.112, "b": 4.263, "c": 9.143, "beta": 109.75}, "sites": [["V", "2a", 0, 0, 0], ["V", "4i", 0.1625, 0, 0.5021], ["V", "4i", 0.2537, 0, 0.2546], ["Mo", "2d", 0, 0.5, 0.5], ["Mo", "4i", 0.3312, 0, 0.9986], ["Mo", "4i", 0.4144, 0, 0.7475], ["Cr", "4i", 0.0799, 0, 0.7494]], "relaxed_in": "r²SCAN", "starting_structure": "a calculated one from the Alexandria database"}, "values": {"plasma_frequency_eV": 4.72, "rms_fermi_velocity_1e5_m_per_s": 4.3, "resistivity_times_mean_free_path_1e-16_ohm_m2": 10.4, "lowest_plasma_frequency_eV": 4.14, "highest_plasma_frequency_eV": 5.14, "resistivity_times_mean_free_path_along_best_axis_1e-16_ohm_m2": 9.21, "resistivity_times_mean_free_path_along_worst_axis_1e-16_ohm_m2": 12.6}, "ground_state": {"method": "r²SCAN", "program": "dft", "energy_above_hull_meV_per_atom": 70, "magnetic_order": "antiferromagnetic"}, "notes_on_the_results": {"notes": ["The plasma frequency is 5.14 eV along b, 4.81 at 5° from [101] and 4.14 at 6° from [10−1], with a root mean square of 4.72. On their own k-mesh, these sums have 0.64 states per eV and atom at the Fermi level.", "The resistivity times λ is 9.21 × 10⁻¹⁶ Ω m² along b, 9.92 at 10° from [101] and 12.6 at 11° from [10−1], with a harmonic mean of 10.4."]}, "run_times": {"this_property": ["r²SCAN single point with band energies, 66 runs (24 atoms, 300 k-points, spin-polarised): from 83 s (bands at 280 k-points) to 3.2 min (bands at 250 k-points) on 16 vCPUs (AMD EPYC), summing to 2.4 h.", "BoltzTraP2, band interpolation and Boltzmann transport, 4 runs (24 atoms, 32 bands): from 7 s (72 irreducible k-points) to 16 s (1,254 irreducible k-points) on 4 vCPUs (Intel Xeon), summing to 39 s.", "BoltzTraP2, band interpolation and Boltzmann transport, 2 runs (24 atoms, 32 bands): 46 s (3,634 irreducible k-points) and 5.0 min (10,016 irreducible k-points) on 32 vCPUs.", "Together these used 41 vCPU-hours."]}}